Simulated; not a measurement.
{"formula": "Ba3Ga2SnGe", "space_group": "Imm2", "property": "Mössbauer parameters", "of": {"nucleus": "119Sn"}, "method": {"name": "r²SCAN", "program": "dft", "known_error": "In our tests its isomer shifts missed 27 measured ones by 0.12 mm/s on average, and its splittings were typically a quarter off, and too large for tin(II)."}, "notes": ["The parameters are for atoms at rest. Velocities are for the γ ray of 23.87 keV. The splitting has the sign of eQVzz, for the excited level's tabulated quadrupole moment Q of −132 mb (Stone, IAEA, INDC(NDS)-0833, 2021).", "The isomer shift is against CaSnO₃ or SnO₂, from the density at the nucleus by a straight line that is fitted to the measured shifts of 27 sites. How well it ranks similar crystals hasn't been tested.", "Spin–orbit coupling is left out, which can move the gradients at and beside Sn. In our tests it moved some heavy elements' by next to nothing, and Bi's in Bi₂Se₃ by over half."], "structure": {"cell": {"a": 4.464, "b": 5.16, "c": 20.165}, "sites": [["Ba", "2a", 0, 0, 0], ["Ba", "2a", 0, 0, 0.3633], ["Ba", "2b", 0, 0.5, 0.6758], ["Ga", "2b", 0, 0.5, 0.1144], ["Ga", "2b", 0, 0.5, 0.236], ["Sn", "2a", 0, 0, 0.8127], ["Ge", "2a", 0, 0, 0.5446]], "relaxed_in": "r²SCAN", "starting_structure": "a calculated one from the Open Quantum Materials Database"}, "values": {"sites": {"Sn": {"isomer_shift_mm_per_s": 1.91, "quadrupole_splitting_mm_per_s": 0.84, "Vzz_1e21_V_per_m2": -9.32, "asymmetry": 0.77, "Vzz_axis": "along b"}}}, "ground_state": {"method": "r²SCAN", "program": "dft", "energy_above_hull_meV_per_atom": 9, "magnetic_order": "none"}, "notes_on_the_results": {"notes": ["By Löwdin's projections, Sn's valence shell holds 1.29 s and 2.99 p electrons, of which the p orbital along the axis of Vzz holds 1.10 electrons, and the two across it 0.94 each on average. These counts move charge from anions to cations, so they compare only between sites with like neighbours, and to about 0.03 electron. In our tests an imbalance of under 0.2 electron followed the gradient poorly. In a few test crystals an s electron was worth about +3.6 mm/s of shift, and a p electron −0.4."]}, "run_times": {"this_property": ["r²SCAN single point with electric field gradients, 2 runs (7 atoms): 16 s (784 k-points) and 42 s (1,728 k-points) on 16 vCPUs (AMD EPYC).", "r²SCAN single point (7 atoms, 384 k-points): 47 s on 4 vCPUs (AMD EPYC).", "Together these used 19 vCPU-minutes."]}}